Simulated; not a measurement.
{"formula": "LaCrSb3", "space_group": "Pbcm", "property": "surface energy and work function", "of": {"face": "(1 1 0)", "terminations": ["La, with Sb at 0.20 Å, 2 Sb at 0.38 Å, Sb at 0.55 Å and LaSb at 0.69 Å beneath it as cut", "Sb, with Sb at 0.50 Å and La at 1.23 Å beneath it as cut"]}, "method": {"name": "r²SCAN+rVV10 on a slab", "program": "dft", "known_error": "In our r²SCAN tests on four faces of Fe and Ni, work functions were 0.25 to 1.0 eV too low, and Fe's mean surface energy matched measurement; other magnets' are untested."}, "notes": ["The slab was started in the crystal's magnetic order, and no other was tried at the face.", "The surface stress is rough: in our test on one face of a metal, it went from 0.8 to 1.9 N/m with the mesh and the thickness.", "The moments are sizes, for each element's outermost atoms, however deep those lie. Each is within a sphere whose radius is about 0.4 of its atom's shortest bond, so a change in that bond at the face changes the value by that alone.", "The slab's two sides differ, so its energy and stress are their means, and any pair of numbers is in the order of the terminations.", "The slab is bare and stoichiometric. A learned potential (PET-OMat) chose its cut and starting positions, from which r²SCAN+rVV10 relaxed it, with its middle held. A reconstruction may have been missed, and no other thickness was tried.", "The values leave out spin–orbit coupling.", "The remaining notes are on the crystal's structure and ground state.", "r²SCAN puts the magnetic metals Cr, Fe and Co too low in energy beside many of their compounds, so one that has been made can seem unstable, most of all where that element is among its competing phases.", "r²SCAN+rVV10 can give a metal moments that are too large, or that the real one lacks, and can choose the wrong order."], "caution": "The crystal's structure or ground state is in some doubt; see the notes after the results.", "structure": {"cell": {"a": 13.405, "b": 6.248, "c": 6.183}, "sites": [["La", "4d", 0.1904, 0.004, 0.25], ["Cr", "4c", 0.5901, 0.25, 0], ["Sb", "4c", 0.9987, 0.25, 0], ["Sb", "4d", 0.2814, 0.5006, 0.25], ["Sb", "4d", 0.4356, 0.1083, 0.25]], "relaxed_in": "r²SCAN+rVV10", "starting_structure": "a calculated one from the Materials Project", "slab": {"atoms": 80, "thickness_A": 11.3, "surface_cell": {"a": 12.37, "b": 16.03, "gamma": 112.7}}}, "values": {"mean_surface_energy_J_per_m2": 0.85, "work_function_eV": [4.03, 4.34], "mean_tensile_surface_stress_averaged_over_directions_N_per_m": 1.0, "outer_atoms_move_out_from_slab_middle_A": [{"La": -0.17}, {"Sb": -0.06}], "moment_within_spheres_of_topmost_atoms_μB": [{"Cr": 3.58}, {"Cr": 3.12}], "their_moment_within_spheres_in_the_crystal_μB": [{"Cr": 3.17}, {"Cr": 3.17}]}, "ground_state": {"method": "r²SCAN+rVV10", "program": "dft", "energy_above_hull_meV_per_atom": 25, "magnetic_order": "antiferromagnetic"}, "notes_on_the_results": {"notes": ["The cut breaks 9.8 La–Sb (3.33 to 3.39 Å), 4.4 Cr–Sb (2.74 to 2.75 Å) and 3.3 Sb–Sb (3.10 to 3.12 Å) bonds per nm², for the two new faces together.", "Another cut of this face gives 0.87 J/m², as the mean of its two sides.", "The remaining notes are on the crystal's structure and ground state.", "In its magnetic order, a distortion shifts atoms by up to 0.08 Å, which is averaged out in the structure that is given."]}, "run_times": {"this_property": ["The learned potential PET-OMat, first guess at the structure, which DFT may not use (40 atoms): 8 s on 4 vCPUs (Intel Xeon).", "The learned potential PET-OMat, screening and relaxations of candidate slabs, 3 runs (at most 96 atoms): from 75 s (1 face) to 3.9 min (6 faces) on 16 vCPUs (AMD EPYC), summing to 6.8 min.", "r²SCAN+rVV10 relaxation in a fixed cell, 4 runs (80 atoms, 9 k-points, spin-polarised, cell with vacuum): from 4.2 min (6 steps) to 6.2 min (10 steps) on 32 vCPUs, summing to 22 min.", "r²SCAN+rVV10 relaxation in a fixed cell (40 atoms, 18 k-points, spin-polarised, cell with vacuum, 6 steps): 4.0 min on 16 vCPUs (AMD EPYC).", "r²SCAN+rVV10 single point, 4 runs (80 atoms, 25 k-points, spin-polarised, cell with vacuum): 2.9 to 6.6 min each on 32 vCPUs, summing to 18 min.", "r²SCAN+rVV10 single point, 4 runs (40 atoms, spin-polarised): from 3.2 min (275 k-points) to 5.7 min (45 k-points, cell with vacuum) on 16 vCPUs (AMD EPYC), summing to 18 min.", "Together these used 29 vCPU-hours.", "These runs were for 5 cuts of its faces together."]}}